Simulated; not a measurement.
{"formula": "K3DyV2O8", "space_group": "P-3m1", "property": "effective masses", "method": {"name": "r²SCAN without spin–orbit coupling or phonons, as the bare bands' conductivity masses, averaged over each edge's carriers at 300 K", "program": "Our DFT code and BoltzTraP2 26.3.1"}, "notes": ["A carrier's mass is the harmonic mean over directions.", "The distance to the next band is the least at one k-point, among the states within 0.1 eV of the edge.", "Real 4f levels, which are left out, can lie within the gap, and then take the place of a band edge.", "The remaining notes are on the crystal's structure and ground state.", "Dy is calculated as trivalent, with its 4f electrons held in the core, so their moment and levels are left out. Its PAW file is pslibrary's, regenerated with an added f projector that was set by agreement with VASP.", "The gap in r²SCAN is usually too narrow, but the 4f levels that are left out, above all Pr's and Tb's, can really lie inside a wide gap, and make the real one narrower still."], "caution": "Some of these results are doubtful; see the notes after them.", "structure": {"cell": {"a": 5.918, "c": 7.52}, "sites": [["K", "1a", 0, 0, 0], ["K", "2d", "1/3", "2/3", 0.3182], ["Dy", "1b", 0, 0, 0.5], ["V", "2d", "1/3", "2/3", 0.7609], ["O", "2d", "1/3", "2/3", 0.9796], ["O", "6i", 0.1751, 0.8249, 0.679]], "relaxed_in": "r²SCAN", "starting_structure": "a calculated one from the Open Quantum Materials Database"}, "values": {"electron_mass_mₑ": 1.8, "electron_masses_by_direction_mₑ": {"in the ab plane": 1.4, "along c": 3.6}, "electron_density_of_states_mass_mₑ": 2.8, "effective_density_of_conduction_states_at_300_K_per_cm3": 1.2e+20, "conduction_bottom_at": "Γ", "distance_to_the_next_conduction_band_eV": 0.0, "hole_mass_mₑ": 3.4, "hole_masses_by_direction_mₑ": {"in the ab plane": 3.3, "along c": 3.7}, "hole_density_of_states_mass_mₑ": 9.6, "effective_density_of_valence_states_at_300_K_per_cm3": 7.5e+20, "valence_top_at": "M", "distance_to_the_next_valence_band_eV": 0.0}, "ground_state": {"method": "r²SCAN", "program": "our DFT code", "energy_above_hull_meV_per_atom": 6, "magnetic_order_without_4f_moments": "none"}, "notes_on_the_results": {"notes": ["Two bands meet at the conduction bottom.", "The remaining notes are on the crystal's structure and ground state.", "The crystal lies 6 meV per atom above another structure of this formula, one built by analogy with a form of K₃NdV₂O₈, in space group P2_1/m."], "on_the_method": {"known_error": "We have no test on bands as narrow as its holes', whose masses depend strongly on the functional, and whose real carriers often hop as small polarons."}}, "run_times": {"this_property": ["Our DFT code, r²SCAN single point with band energies, 2 runs (14 atoms, 48 k-points): 7 s (bands at 1 k-point) and 12 s (bands at 38 k-points) on 4 vCPUs (AMD EPYC).", "Our DFT code, r²SCAN single point with band energies, 4 runs (14 atoms, 48 k-points): from 10 s (bands at 233 k-points) to 14 s (bands at 320 k-points) on 16 vCPUs (AMD EPYC), summing to 48 s.", "BoltzTraP2, band interpolation and Boltzmann transport (14 atoms, 9 bands, 494 irreducible k-points): 8 s on 4 vCPUs (AMD EPYC).", "Together these used 15 vCPU-minutes."]}}